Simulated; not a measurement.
{"step": "Ti(CH3)* → Ti* + CH3*", "face": "Al₃Ti(110)", "about": "Part of a network of reactions for the thermal atomic layer deposition of Al3Ti on itself. The slab was cut from the crystal at rev-vdW-DF2's lattice (a = 3.833, c = 8.610 Å), and is 8.1 Å thick, with its lowest 57% of atoms held and Al outermost. In rev-vdW-DF2 it had the lowest surface energy of 23 endings of 9 low-index faces that aren't polar, each in its smallest cell, at chemical potentials midway between those of the film's equilibria with its two neighbouring solids. In rev-vdW-DF2's tests of this slab with Cl, CO and an adatom, a finer k-mesh than the energies' moved an energy of adsorption by up to 0.03 eV (1.9%), a wider cell (where the site was the same) by 0.007 eV (0.5%), and more held layers by 0.07 eV (4.5%), where the percentages are of those energies' mean size.", "method": "Plane-wave PAW DFT in our DFT code. rev-vdW-DF2 made the structures and vibrations, from starts that learned potentials proposed, and r²SCAN+rVV10, optB88-vdW and RPBE are single points on those structures. optB88-vdW is close kin to rev-vdW-DF2, so their agreement shows little, and RPBE has no dispersion, so it binds large fragments too weakly. A star marks what is adsorbed. Each fragment is alone in its cell on a clean face, where a film that grows is crowded and rough. Energies are electronic, with no zero-point energy unless they say so. The slab is Al66Ti18, with its lowest 48 atoms held, in a cell of 1.40 nm² by 25 Å, with a dipole correction. Its k-mesh is 2×2 shifted for structures and 3×3 shifted for energies, which are extrapolated from a Gaussian smearing of 0.2 eV. Each energy had a search for lower electronic states. rev-vdW-DF2's also tested for a magnet, and the other methods have spin only where it found one. Wavenumbers are with the slab held still, so by the reduced mass the stretch of a bond to one of its atoms is too low, by up to about half where that atom is much the lighter. Reactants and products are each at their lowest found, and apart, from runs that aren't among those timed here. Atoms count as bonded within 1.22 times the sum of their covalent radii plus 0.1 Å, and hollows of different stacking aren't told apart.", "search": "The learned potential PET-MAD began 18 scans and 40 guesses with the bonds half made, and refined the lowest, which it also tried at 24 other places. Another learned potential climbed from 32 copies of the lowest tops. DFT tried 3 of the lowest paths, and a lower one may exist. Moves between sites and conformers are taken to be faster than the step. One calculator jumped between all these structures, which is the likely cause of any warning on its trajectory's energy.", "known_errors": ["Against 15 barriers of small molecules on Ru, Rh, Ir and NiAl, derived from measurements (three are those of functionals that match molecular beams, one of them RPBE), the mean absolute error was 0.41 eV (46% of the mean size) in rev-vdW-DF2, 0.50 (55%) in r²SCAN+rVV10, 0.35 (39%) in optB88-vdW and 0.16 (18%) in RPBE. On average rev-vdW-DF2 put the 7 from the gas 0.56 eV (77%) too low, the 5 splittings on the surface 0.29 eV (31%) too low and the 3 recombinations 0.28 eV (22%) too high. In rev-vdW-DF2, 29 differences between them of over 0.2 eV (0.87 on average) were 58% off, and 86% had the right sign. So rev-vdW-DF2 missed our pass mark (0.2 eV and 25%, with differences under 50% off and 85% right in sign). RPBE met it. Trends between faces are barely tested. No measured case had a halogen, a precursor or a large ligand, or was on Mo or a silicide.", "In all 26 whole reactions that were checked against tabulated enthalpies (of metal halides, carbonyls and RuO₄), all four methods put the way from the gaseous precursor to the film too far uphill, by a mean 1.6 to 1.9 eV a molecule (47% to 57% of the mean size). Their spread doesn't show this error, and how it's shared among the steps is unknown.", "A random 162 steps were searched again on PET-MAD alone, about three times as hard and from another seed. In rev-vdW-DF2 its top was over 0.1 eV lower (about 14% of a typical barrier) in 24, and that much higher in 11. Only 10 of the lower ones were converged saddles that lead to the products, and those were at most 0.5 eV lower.", "As a test of the program alone, VASP made r²SCAN+rVV10 single points on the same structures for 1099 steps of smaller fragments without spin. Its barriers differed from our DFT code's by a mean 0.004 eV (0.6% of their mean size), and by at most 0.03."], "outcome": "The top is a saddle that was converged on DFT's forces, with a negative curvature along its mode. DFT relaxations from its two sides gave the structures before and after it. Those could stop at 0.05 eV/Å, so either may be a shelf and no true minimum.", "top_above_the_reactants_eV": {"rev-vdW-DF2": 0.93, "r²SCAN+rVV10": 0.96, "optB88-vdW": 0.93, "RPBE": 0.89, "range": "0.07 eV, 8% of their mean size (0.03 eV without RPBE)"}, "reaction_energy_eV": {"rev-vdW-DF2": 0.6, "r²SCAN+rVV10": 0.68, "optB88-vdW": 0.55, "RPBE": 0.47, "range": "0.21 eV, 37% of their mean size (0.13 eV without RPBE)", "signs": "agree"}, "rates": {"about": "By transition-state theory, at kT/h over the highest in free energy of the top and the two sides, with no tunnelling, diffusion or count of equivalent paths. Where two fragments meet, a constant is per site, and is to be multiplied by both coverages. The adsorbate's atoms vibrate harmonically on a rigid slab, with imaginary modes and those under 50 cm⁻¹ raised to that, which understates the entropy of what is loosely bound.", "°C": [200, 300, 400], "forward": {"rev-vdW-DF2_zero_point_change_to_the_top_eV": -0.02, "rev-vdW-DF2_prefactor_over_the_top_at_300_°C_per_s": "1.0e+13", "log10_rate_constant_per_s": {"rev-vdW-DF2": [3.3, 5.0, 6.2], "r²SCAN+rVV10": [3.0, 4.7, 6.0], "optB88-vdW": [3.3, 5.1, 6.3], "RPBE": [3.7, 5.4, 6.6], "range": [0.7, 0.7, 0.6], "range_without_RPBE": [0.3, 0.4, 0.3]}}, "backward": {"rev-vdW-DF2_zero_point_change_to_the_top_eV": -0.03, "rev-vdW-DF2_prefactor_over_the_top_at_300_°C_per_s": "8.1e+11", "log10_rate_constant_per_s": {"rev-vdW-DF2": [8.7, 9.3, 9.7], "r²SCAN+rVV10": [9.3, 9.7, 10.1], "optB88-vdW": [8.2, 8.9, 9.4], "RPBE": [7.8, 8.5, 9.0], "range": [1.5, 1.2, 1.1], "range_without_RPBE": [1.1, 0.8, 0.7]}}}, "in_rev-vdW-DF2": {"apart": {"Ti(CH3)*": "Ti to 4 Al and 1 Ti; C to 1 Al", "Ti*": "Ti to 4 Al and 1 Ti", "CH3*": "C to 1 Al"}, "along_the_path": {"before": {"eV_against_the_top_on_the_structures_mesh": -0.79, "parting_Ti1–C2_Å": 2.33, "bonded": "Ti to 4 Al and 1 Ti; C to 1 Al"}, "top": {"eV_against_the_top_on_the_structures_mesh": 0.0, "parting_Ti1–C2_Å": 3.73, "bonded": "Ti to 5 Al and 1 Ti; C to 2 Al"}, "after": {"eV_against_the_top_on_the_structures_mesh": -0.37, "parting_Ti1–C2_Å": 4.85, "bonded": "Ti to 4 Al and 1 Ti; C to 1 Al"}}, "at_the_top": {"bonds_to_the_slab_Å": {"Ti1–Ti(s)": [2.4], "Ti1–Al(s)": [2.7, 2.75, 2.81, 2.88, 3.23], "C2–Al(s)": [2.21, 2.25]}, "own_bonds_Å": {"C2–H3": 1.11, "C2–H4": 1.11, "C2–H5": 1.1}, "bader_charge_e": -0.33, "bader_charges_e": {"Ti1": 0.5, "C2": -0.88, "H3": 0.01, "H4": 0.02, "H5": 0.01}, "work_function_eV": {"clean": 4.3, "with_it": 3.92}, "d_band_centre_of_the_bonded_atoms_when_clean_eV": 1.23, "moment_of_the_cell_μB": 1.36, "largest_move_of_a_slab_atom_Å": 0.16, "wavenumbers_cm-1": "75i 96 111 174 185 193 329 417 588 1167 1360 1369 2844 2910 2979", "structure_Å": "Ti1 0.00 0.00 1.01; C2 -2.96 -2.12 1.82; H3 -3.90 -2.58 2.19; H4 -2.20 -2.79 2.27; H5 -2.89 -1.12 2.27; Ti(s) -0.23 -0.05 -1.38; Al(s) 2.47 -0.04 -1.06; Al(s) 1.19 2.24 0.06; Al(s) -1.57 -2.22 0.05; Al(s) -1.55 2.14 0.07; Al(s) 1.17 -2.31 0.09; Al(s) -4.25 -2.17 0.02"}}, "run_times": ["a search for a fragment's poses with the learned potential PET-MAD (89 atoms): 129 s on 16 vCPUs (Intel Xeon).", "a search for a step's saddles with the learned potential PET-MAD (89 atoms): 1,318 s on 16 vCPUs (AMD EPYC).", "rev-vdW-DF2 search for a saddle and its ends in our DFT code, with the learned potential PET-MAD choosing the steps (89 atoms): 2,041 s on 16 vCPUs (Intel Xeon).", "rev-vdW-DF2 relaxation of a slab in our DFT code (84 atoms): 22 s on 16 vCPUs (AMD EPYC).", "rev-vdW-DF2 single point on a slab in our DFT code, with a search for lower electronic states, 3 runs (84 to 89 atoms): 16 to 997 s each on 16 vCPUs (AMD EPYC, Intel Xeon).", "r²SCAN+rVV10 single point on a slab in our DFT code, with a search for lower electronic states, 2 runs (84 to 89 atoms): 87 to 1,707 s each on 16 vCPUs (AMD EPYC, Intel Xeon).", "optB88-vdW single point on a slab in our DFT code, with a search for lower electronic states, 2 runs (84 to 89 atoms): 23 to 276 s each on 16 vCPUs (AMD EPYC).", "RPBE single point on a slab in our DFT code, with a search for lower electronic states, 2 runs (84 to 89 atoms): 21 to 193 s each on 16 vCPUs (AMD EPYC, Intel Xeon).", "searches for saddles and their ends with a learned potential, and not DFT (89 atoms): 31 s on one shared H100.", "rev-vdW-DF2 force constants of an adsorbate by finite differences in our DFT code (89 atoms): 879 s on 16 vCPUs (Intel Xeon)."]}